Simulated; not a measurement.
{"material": "amorphous SiO₂/largely crystalline HfO₂ with an oxide layer of 50% B and 50% Sc", "family": "dipole layers between amorphous silica and largely crystalline hafnia", "design": {"dopant": "B", "codopant": "Sc", "share": 50}, "added_cations_1e14_per_cm2": {"B": 3.63, "Sc": 3.63}, "method": "Learned potentials made this structure. NEP89 quenched the two films, and PET-MAD relaxed them, and then, with every mass set to 25 u, melted the middle of the stack at 5000 K, held it at 3200 K for 4.5 ps, cooled it to 1400 K in 9 ps and then to 100 K, and relaxed it. r²SCAN at 500 eV (PAW, Γ point, dipole correction) then relaxed it for up to 12 steps, towards 0.12 eV/Å. Atoms tagged 0 stayed where the potentials put them, and those tagged 2 moved as one body. The undoped stacks' and crystalline oxides' values were calculated beforehand in the DFT code, with the same PAW files. A threshold shift is the vacuum step of a blank, which is the same stack with a layer of HfO₂, less this stack's.", "check_against_measurements": "This method missed its check: for six elements, differences between mean shifts were 0.32 V off, where 0.25 was allowed and predicting no change gives 0.44. That supports a large change's direction, and not its size. The other quantities are unchecked. No measured shift was compared for B. Measured with Sc alone, in other stacks: −0.05 V for a whole film of its oxide, with fixed charge taken out (Adachi et al., ECS Transactions 11(4), 157, 2007).", "limits": "There is no silicon channel, gate metal or fixed charge, and the layer was put at the interface by hand. The potentials have no explicit long-range electrostatics. PET-MAD's energies favour large dipoles more than r²SCAN's do, so it probably exaggerates differences between layers. The slab's free faces can set its gap. The melt's height is fixed by an assumed volume for each oxide, which the added thickness mostly repeats.", "note": "This is one small glass. Its step scatters from glass to glass by 0.6 to 1.2 V, depending on the layer, so only the mean of many is a prediction. A state's shares are as the DFT code divides it among the atoms, and another division would give other shares.", "zero_of_the_shifts": "The blank only adds HfO₂ to HfO₂, which should shift nothing, yet its vacuum step lies 0.26 ± 0.05 V from that of the stack with no layer, for an unknown cause. So the zero of these shifts is unsure by about that much, and those from the blank were mostly more negative than the measured ones. This layer's mean shift is negative from the blank and positive from the stack with no layer, so the calculation doesn't show which way it moves a threshold.", "threshold_shift_of_all_cells_V": {"mean": -0.208, "standard_error": 0.075, "cells": 126, "mean_from_the_stack_with_no_layer": 0.061}, "r2SCAN": {"vacuum_step_hafnia_less_silica_eV": -1.789, "slab_gap_eV": 4.142, "highest_filled_state_shares": {"O": 0.93, "Si": 0.01, "Hf": 0.02, "Sc": 0.02, "B": 0.01}, "lowest_empty_state_shares": {"O": 0.4, "Si": 0.0, "Hf": 0.59, "Sc": 0.01, "B": 0.0}, "threshold_shift_V": 0.873, "largest_force_left_eV_per_angstrom": 0.508, "dopants": {"B": {"effective_coordination_number": 2.9, "oxygen_bond_angstrom": 1.372, "share_of_its_oxygens_on_Si": 0.36, "share_of_its_oxygens_on_Hf": 0.27}, "Sc": {"effective_coordination_number": 4.33, "oxygen_bond_angstrom": 2.028, "share_of_its_oxygens_on_Si": 0.44, "share_of_its_oxygens_on_Hf": 0.56}}, "Si_O_Si_bridges": 41, "oxygens_on_one_Si": 14, "O_O_bonds": 0}, "structure_from_the_learned_potentials": {"cell_angstrom": [10.5, 10.5, 29.0], "elements": "O O O O O O O O O O Si O O Si O Si O Si Si Si O O Si O Si Si O O O O O O O O O Si Si Si Si O O O O Si Si Si Si O O O O O O Si O Si Si Si O Si Si O O O Si O O O O O O O O O Hf O O Hf O O O O Hf Hf O Hf Hf O O O O O O O Hf Hf Hf O O O Hf O O O O Hf O O O O O Hf Hf O O O O Hf O O O Hf Hf O O Hf Hf O O O Hf O Hf O O Hf Hf O Hf O Hf O O O O O Sc Sc B O O B O O O Sc O O O O B Sc O B", "tags": "11111101011001100110110011000111111010000000110010101101010001010100000021221212222211112112111112211221111222121222221121212211222221111121221111111111111111111111", "positions_angstrom": [[9.949, 5.751, 16.26], [3.032, 4.854, 12.505], [9.913, 4.946, 11.124], [1.25, 0.682, 10.248], [1.044, 8.139, 14.757], [10.47, 4.502, 13.692], [4.453, 9.65, 6.86], [8.212, 5.752, 14.302], [8.537, 1.467, 6.412], [8.777, 7.196, 10.701], [6.657, 5.452, 14.686], [7.376, 3.233, 5.099], [0.946, 4.693, 7.101], [3.914, 4.248, 11.318], [5.852, 10.431, 10.576], [6.876, 3.673, 9.022], [5.668, 2.308, 6.624], [5.96, 9.109, 11.513], [1.638, 2.289, 10.482], [7.638, 4.477, 6.14], [7.546, 4.771, 10.022], [6.958, 2.124, 9.567], [7.037, 1.801, 5.884], [3.736, 7.984, 8.919], [9.452, 4.901, 14.984], [10.456, 10.317, 9.663], [4.227, 7.091, 6.513], [0.634, 2.072, 6.692], [2.06, 8.692, 6.994], [9.586, 9.795, 10.919], [4.003, 5.554, 10.257], [6.388, 3.882, 14.422], [9.25, 8.642, 15.234], [0.661, 2.796, 11.707], [9.919, 8.194, 12.984], [10.15, 5.696, 7.124], [8.978, 8.484, 11.686], [1.544, 3.213, 7.43], [5.978, 0.838, 9.271], [6.539, 0.26, 5.507], [0.088, 8.867, 8.826], [5.784, 6.479, 8.489], [7.687, 3.846, 7.638], [4.573, 2.698, 7.75], [5.261, 7.987, 15.103], [4.708, 6.878, 9.666], [0.469, 8.68, 7.244], [9.09, 5.178, 5.999], [5.44, 7.75, 10.829], [5.279, 3.87, 8.664], [5.139, 9.522, 12.843], [10.352, 9.984, 6.468], [3.119, 2.837, 10.862], [9.946, 3.762, 12.221], [9.738, 0.863, 8.599], [2.406, 7.46, 15.352], [5.798, 6.813, 6.882], [8.91, 5.689, 10.111], [4.536, 1.378, 8.706], [9.944, 0.983, 6.998], [3.575, 8.362, 7.33], [7.468, 8.906, 12.079], [6.461, 5.6, 6.053], [3.729, 8.182, 14.689], [6.073, 9.755, 6.723], [5.39, 3.723, 11.679], [9.519, 5.755, 8.618], [6.605, 8.215, 6.571], [3.15, 3.108, 7.089], [6.627, 10.364, 8.139], [1.504, 2.949, 9.018], [10.481, 7.232, 6.727], [4.549, 1.294, 22.084], [1.014, 10.302, 18.399], [1.047, 8.015, 23.474], [1.044, 9.269, 21.89], [2.981, 1.255, 16.458], [6.296, 5.43, 22.373], [8.029, 10.15, 18.072], [1.049, 6.543, 22.086], [6.295, 4.055, 23.843], [8.043, 9.271, 21.891], [9.796, 5.432, 22.373], [4.549, 2.763, 23.475], [5.846, 7.77, 16.64], [1.081, 3.717, 19.727], [9.746, 1.039, 18.514], [9.777, 5.063, 20.093], [8.046, 6.546, 22.083], [9.868, 2.535, 19.982], [6.459, 5.296, 16.326], [1.05, 4.017, 21.894], [6.109, 7.89, 19.494], [6.359, 10.344, 20.265], [2.597, 6.43, 18.37], [0.923, 8.884, 19.806], [2.706, 0.954, 18.374], [2.798, 1.616, 23.901], [2.796, 4.056, 23.852], [8.122, 2.306, 18.208], [8.054, 3.664, 19.813], [9.792, 1.617, 23.901], [2.798, 6.867, 23.901], [6.347, 5.21, 20.194], [6.389, 0.93, 13.632], [6.379, 6.326, 18.155], [1.118, 5.007, 18.237], [6.296, 9.307, 23.849], [8.047, 1.298, 22.075], [4.547, 6.545, 22.082], [2.79, 10.403, 20.281], [9.794, 0.181, 22.374], [4.555, 4.047, 19.824], [6.295, 6.864, 23.9], [9.796, 6.866, 23.899], [4.553, 9.27, 21.888], [4.544, 4.018, 21.892], [2.796, 0.181, 22.373], [9.626, 7.774, 20.027], [6.03, 1.895, 16.721], [1.046, 1.293, 22.09], [4.535, 9.187, 19.844], [4.548, 8.015, 23.473], [9.683, 10.3, 20.201], [2.797, 9.308, 23.842], [8.047, 2.765, 23.47], [7.242, 3.363, 16.528], [2.994, 2.688, 19.435], [8.047, 4.023, 21.888], [6.301, 1.614, 23.898], [8.046, 8.015, 23.474], [9.795, 4.058, 23.845], [6.299, 0.178, 22.373], [2.739, 5.122, 20.273], [10.053, 1.172, 16.485], [9.811, 6.209, 18.269], [8.001, 8.896, 19.76], [7.943, 4.857, 18.183], [1.047, 2.766, 23.478], [4.524, 10.5, 18.346], [2.798, 5.428, 22.378], [9.792, 9.308, 23.846], [0.806, 7.503, 18.325], [2.92, 7.892, 19.738], [2.353, 5.866, 15.193], [4.487, 5.441, 18.304], [6.34, 1.063, 18.437], [2.16, 4.294, 14.084], [5.909, 10.218, 13.768], [6.178, 9.387, 14.908], [2.853, 7.682, 16.906], [2.653, 2.182, 15.526], [0.907, 2.338, 17.957], [3.379, 2.792, 14.611], [1.277, 2.654, 15.579], [6.63, 2.717, 12.794], [8.554, 3.047, 12.447], [8.153, 7.502, 17.924], [6.078, 2.72, 19.632], [5.793, 6.717, 14.208], [0.525, 2.074, 16.571], [7.776, 8.906, 16.382], [8.906, 3.47, 15.522], [10.236, 8.324, 14.338]]}, "structure_after_r2SCAN": {"cell_angstrom": [10.5, 10.5, 29.0], "elements": "O O O O O O O O O O Si O O Si O Si O Si Si Si O O Si O Si Si O O O O O O O O O Si Si Si Si O O O O Si Si Si Si O O O O O O Si O Si Si Si O Si Si O O O Si O O O O O O O O O Hf O O Hf O O O O Hf Hf O Hf Hf O O O O O O O Hf Hf Hf O O O Hf O O O O Hf O O O O O Hf Hf O O O O Hf O O O Hf Hf O O Hf Hf O O O Hf O Hf O O Hf Hf O Hf O Hf O O O O O Sc Sc B O O B O O O Sc O O O O B Sc O B", "tags": "11111101011001100110110011000111111010000000110010101101010001010100000021221212222211112112111112211221111222121222221121212211222221111121221111111111111111111111", "positions_angstrom": [[9.561, 5.462, 16.021], [3.054, 4.779, 12.63], [9.872, 4.898, 11.09], [1.269, 0.636, 10.21], [0.874, 7.927, 14.729], [10.311, 4.319, 13.603], [4.453, 9.65, 6.86], [7.936, 5.414, 13.992], [8.537, 1.467, 6.412], [8.729, 7.191, 10.655], [6.373, 5.138, 14.342], [7.376, 3.233, 5.099], [0.946, 4.693, 7.101], [3.879, 4.231, 11.346], [5.878, 10.483, 10.62], [6.876, 3.673, 9.022], [5.668, 2.308, 6.624], [5.937, 9.094, 11.48], [1.627, 2.244, 10.455], [7.638, 4.477, 6.14], [7.515, 4.784, 10.015], [6.957, 2.125, 9.589], [7.037, 1.801, 5.884], [3.736, 7.984, 8.919], [9.128, 4.577, 14.777], [10.445, 10.306, 9.652], [4.227, 7.091, 6.513], [0.634, 2.072, 6.692], [2.06, 8.692, 6.994], [9.538, 9.801, 10.891], [3.963, 5.568, 10.313], [6.125, 3.55, 14.091], [9.048, 8.314, 15.093], [0.601, 2.711, 11.64], [9.895, 8.12, 12.884], [10.15, 5.696, 7.124], [8.935, 8.475, 11.633], [1.544, 3.213, 7.43], [5.978, 0.838, 9.271], [6.539, 0.26, 5.507], [0.088, 8.867, 8.826], [5.784, 6.479, 8.489], [7.687, 3.846, 7.638], [4.573, 2.698, 7.75], [5.019, 7.684, 14.874], [4.691, 6.859, 9.655], [0.469, 8.68, 7.244], [9.09, 5.178, 5.999], [5.462, 7.744, 10.776], [5.279, 3.87, 8.664], [5.015, 9.449, 12.758], [10.352, 9.984, 6.468], [3.072, 2.836, 10.892], [9.856, 3.64, 12.103], [9.738, 0.863, 8.599], [2.205, 7.364, 15.432], [5.798, 6.813, 6.882], [8.884, 5.684, 10.092], [4.536, 1.378, 8.706], [9.944, 0.983, 6.998], [3.575, 8.362, 7.33], [7.432, 8.9, 12.07], [6.461, 5.6, 6.053], [3.472, 7.858, 14.53], [6.073, 9.755, 6.723], [5.366, 3.66, 11.564], [9.519, 5.755, 8.618], [6.605, 8.215, 6.571], [3.15, 3.108, 7.089], [6.627, 10.364, 8.139], [1.504, 2.949, 9.018], [10.481, 7.232, 6.727], [4.068, 0.678, 21.694], [0.534, 9.769, 18.008], [0.566, 7.399, 23.084], [0.563, 8.653, 21.5], [2.502, 0.773, 16.043], [5.814, 4.814, 21.983], [7.577, 9.64, 17.732], [0.568, 5.927, 21.696], [5.814, 3.439, 23.454], [7.562, 8.655, 21.501], [9.315, 4.816, 21.983], [4.067, 2.147, 23.085], [5.52, 7.353, 16.389], [0.644, 3.151, 19.334], [9.286, 0.502, 18.137], [9.306, 4.489, 19.761], [7.565, 5.93, 21.693], [9.41, 1.972, 19.601], [6.115, 4.939, 15.959], [0.568, 3.401, 21.504], [5.644, 7.331, 19.177], [5.889, 9.766, 19.884], [2.187, 5.895, 17.898], [0.551, 8.326, 19.408], [2.252, 0.386, 17.946], [2.317, 1.0, 23.511], [2.315, 3.44, 23.462], [7.655, 1.76, 17.8], [7.591, 3.076, 19.432], [9.311, 1.001, 23.511], [2.317, 6.251, 23.511], [5.871, 4.643, 19.811], [6.302, 0.768, 13.695], [5.936, 5.789, 17.857], [0.66, 4.477, 17.896], [5.815, 8.691, 23.459], [7.566, 0.682, 21.685], [4.066, 5.929, 21.692], [2.29, 9.796, 19.87], [9.313, -0.435, 21.984], [4.102, 3.455, 19.423], [5.814, 6.248, 23.51], [9.315, 6.25, 23.509], [4.071, 8.654, 21.498], [4.062, 3.402, 21.502], [2.315, -0.435, 21.983], [9.243, 7.225, 19.664], [5.36, 1.743, 16.593], [0.564, 0.677, 21.7], [4.044, 8.595, 19.423], [4.067, 7.399, 23.083], [9.201, 9.749, 19.824], [2.316, 8.692, 23.452], [7.565, 2.149, 23.08], [6.796, 2.955, 16.139], [2.552, 2.096, 19.029], [7.565, 3.407, 21.498], [5.82, 0.998, 23.508], [7.564, 7.399, 23.084], [9.314, 3.442, 23.455], [5.818, -0.438, 21.983], [2.298, 4.524, 19.865], [9.576, 0.693, 16.089], [9.391, 5.724, 18.04], [7.554, 8.359, 19.41], [7.473, 4.305, 17.824], [0.565, 2.15, 23.088], [4.08, 10.01, 17.997], [2.316, 4.812, 21.988], [9.31, 8.692, 23.456], [0.421, 6.975, 17.902], [2.455, 7.249, 19.462], [2.12, 5.713, 15.597], [4.06, 4.887, 17.911], [5.86, 0.585, 18.084], [1.989, 4.256, 14.123], [5.763, 10.068, 13.756], [5.931, 9.119, 14.822], [2.657, 7.706, 16.953], [2.198, 1.862, 15.288], [0.447, 1.812, 17.58], [3.028, 2.705, 14.646], [0.813, 2.218, 15.231], [6.569, 2.414, 12.48], [8.469, 2.889, 12.245], [7.721, 6.976, 17.682], [5.662, 2.132, 19.415], [5.583, 6.483, 13.9], [0.042, 1.595, 16.187], [7.491, 8.372, 16.151], [8.589, 3.144, 15.282], [10.09, 8.126, 14.255]]}, "run_times": ["melt and quench of 2 cells with the learned potential PET-MAD, 64 runs (164 atoms): 2,344 to 6,112 s each on 4 vCPUs (AMD EPYC, Intel Xeon).", "r²SCAN relaxation, 128 runs (164 atoms): 100 to 1,274 s each on 16 vCPUs (AMD EPYC, Intel Xeon).", "HSE06 single point, 4 runs (164 atoms): 484 to 896 s each on 16 vCPUs (AMD EPYC, Intel Xeon)."]}